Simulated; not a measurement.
{"formula": "HoBr2Cl", "space_group": "C2/m", "property": "band gap", "method": {"name": "HSE06, without phonons or spin–orbit coupling", "program": "our DFT code"}, "notes": ["Real 4f levels can lie within the gap, and absorb light below it.", "Coordinates of k are in the reciprocal axes of the conventional cell.", "The remaining notes are on the crystal's structure and ground state.", "Ho is calculated as trivalent, with its 4f electrons held in the core, so their moment and levels are left out. Its PAW file is pslibrary's, regenerated with an added f projector that was set by agreement with VASP."], "values": {"band_gap_eV": 5.08, "gap_type": "indirect", "valence_top_at": "zone-boundary point k = (0, 1, 0)", "conduction_bottom_at": "zone-boundary point k = (0.5, 0.5, −0.5)", "least_direct_gap_eV": 5.12, "least_direct_gap_at": "zone-boundary point k = (0, 1, 0)"}, "structure": {"cell": {"a": 7.044, "b": 11.827, "c": 6.691, "beta": 109.9}, "sites": [["Ho", "4g", 0, 0.165, 0], ["Br", "8j", 0.2445, 0.1718, 0.7509], ["Cl", "4i", 0.2093, 0, 0.2359]], "relaxed_in": "r²SCAN+rVV10", "starting_structure": "a calculated one, made by putting other elements into a structure from the Materials Project or the Crystallography Open Database and relaxing it with the learned potential PET-OMat"}, "ground_state": {"method": "r²SCAN+rVV10", "program": "our DFT code", "energy_above_hull_meV_per_atom": 7, "band_gap_eV": 4.34, "magnetic_order_without_4f_moments": "none"}, "notes_on_the_results": {"on_the_method": {"known_error": "In our tests on ten ionic halides to which it gave 4 to 6 eV, HSE06 was 1.1 to 2.6 eV narrower than the measured band gap."}}, "run_times": {"this_property": ["Our DFT code, HSE06 single point with band energies (8 atoms, 3×3×3 k-mesh, bands at 6 k-points): 32 s on 16 vCPUs (AMD EPYC)."]}}